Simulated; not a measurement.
{"formula": "GaAl2N3", "space_group": "Cm", "property": "point defect", "of": {"defect": "O on N's site", "site": ["N", "2a", 0.1785, 0, 0.4785]}, "method": {"name": "HSE06 supercell at one k-point, with the atoms held where r²SCAN left them after a search in PBEsol, and corrected for its size", "program": "VASP 6.6.1, with our DFT code for the band gap and the permittivities, and pydefect 0.10.1 for the correction", "known_error": "Twenty donors' levels were 0.13 eV from measured ones on average, but the eight deeper than 0.1 eV were 0.3 off and the worst 1.2."}, "notes": ["Only the nearest neighbours are listed, so longer bonds may be left out.", "The remaining notes are on the crystal's structure and ground state.", "The gap in r²SCAN is typically 20 to 30% too narrow, by our tests."], "caution": "Some of these results are doubtful; see the notes after them.", "values": {"host_band_gap_eV": 4.68, "stable_charges": null, "transition_levels": [{"charges": "+1/-1", "above_valence_band_eV": null, "below_conduction_band_eV": null}]}, "structure": {"cell": {"a": 11.475, "b": 3.131, "c": 7.414, "beta": 104.81}, "sites": [["Ga", "2a", 0, 0, 0], ["Ga", "2a", 0.3325, 0, 0.6641], ["Al", "2a", 0.0556, 0, 0.6086], ["Al", "2a", 0.3866, 0, 0.2773], ["Al", "2a", 0.6655, 0, 0.3325], ["Al", "2a", 0.7208, 0, 0.945], ["N", "2a", 0.1281, 0, 0.8691], ["N", "2a", 0.1785, 0, 0.4785], ["N", "2a", 0.4621, 0, 0.5367], ["N", "2a", 0.5144, 0, 0.1574], ["N", "2a", 0.7913, 0, 0.2067], ["N", "2a", 0.8451, 0, 0.8202]], "relaxed_in": "r²SCAN", "starting_structure": "a calculated one from the Materials Project"}, "ground_state": {"method": "r²SCAN", "program": "our DFT code", "energy_above_hull_meV_per_atom": 6, "magnetic_order": "none"}, "notes_on_the_results": {"notes": ["Charges from +1 to −1 were calculated, in a supercell of 96 atoms whose images lie 9.7 Å apart. There, at one mean-value k-point, away from Γ, VASP relaxed eleven defect structures with PBEsol, and then, with r²SCAN, the best at each charge that the defect held. A relaxation stops, often at its first step in the second functional, once it is predicted to gain under 4 meV more in the first or 8 meV in the second, and that gain is counted. One that runs out of steps may have up to 50 meV left. The size correction (after Kumagai and Oba) uses a static permittivity of 8.3 to 9.5 by axis. Of three sites it is on the one that is lowest at a charge of +1, by 0.05 and 0.06 eV in PBEsol. Its other charges were started only there, and on another site its levels may differ. Of the six sites that N has, only three were calculated.", "VASP then ran HSE06 on four of the defect's structures and on the perfect cell, with the atoms held. Those are the states that were stable in r²SCAN or might become so, and the hybrid hasn't tested any other charge. The valence-band top is the perfect cell's highest level, moved by r²SCAN's step from its k-point to the true top, and the gap of 4.7 eV is HSE06's by our DFT code.", "As the Fermi level rises through the gap, the defect's charge seems to go from +1 to −1. (+1/−1) isn't settled: at a charge of 0, the study in r²SCAN, with self-interaction taken out, traps its electron, and the hybrid binds it less than that study does, and by under 0.6 eV if at all, on a structure from that study. Whatever that state's energy, the charges +1 and −1 cross 4.36 eV above the valence-band top and 0.33 eV below the conduction-band bottom, so the donor level is at least that deep. The charge of −1 may not be stable at all, since the state at a charge of 0 may lie lower.", "Counting from the valence-band top, the study from r²SCAN's energies, in the same gap, has (+1/0) at 4.05 eV. That study's energy at a charge of 0 isn't plain r²SCAN's, whose self-interaction tends to spread a carrier. The trapped electron's energy is taken from its orbital, as calculated in the same structure without that carrier. Not all of that study's levels are settled.", "At a charge of +1, it has 3 Al at 1.94 Å and 1 Ga at 2.07 Å, where N had 3 Al at 1.89 Å and 1 Ga at 1.94 Å. At a charge of −1, it has 3 Al at 1.76 to 1.83 Å, where N had 3 Al at 1.89 Å and 1 Ga at 1.94 Å (of which 1 Ga is now 2.71 Å away), and lies 0.8 Å off the site.", "With self-interaction taken out, the study in r²SCAN traps an electron 0.63 eV from the conduction-band bottom, at a charge of 0. Methods can differ by half an eV or more on such a carrier, even on one structure.", "These further numbers aren't settled. A state at a charge of 0 isn't counted, since a carrier is bound less than in r²SCAN with its self-interaction taken out. If it is counted, then by HSE06's own states, at +1, 0 and −1, the metastable (+1/0) lies 0.19 eV below the conduction-band bottom.", "No starting structure put a second electron into the first one's distortion, so a state with two may lie lower than any here, which would deepen its level or add one.", "HSE06 often makes so wide a gap too narrow, by a few tenths of an eV or, in the widest, by over 2 eV, so levels may lie further from one edge or both than is given, and one just inside the true gap may be missed."]}, "run_times": {"this_property": ["Our DFT code, r²SCAN single point (12 atoms, 81 k-points): 15 s on 4 vCPUs (AMD EPYC 7R13).", "Our DFT code, HSE06 single point (12 atoms, 48 k-points): 28 s on 16 vCPUs (AMD EPYC).", "Our DFT code, r²SCAN single point with band energies (12 atoms, 162 k-points, bands at 4 k-points): 13 s on 4 vCPUs (AMD EPYC).", "Our DFT code, r²SCAN DFPT Γ-point phonons, permittivity and Born charges with their ground state (12 atoms, 81 k-points, further k-points of its own for the field's response): 54 s on 4 vCPUs (Intel Xeon 6975P-C).", "pydefect, finite-size charge corrections, 17 runs: 2 to 5 s each on 4 vCPUs (AMD EPYC), summing to 52 s.", "Its runs, timed or not, include those on the perfect crystal, and the semilocal search for the defect's structures."]}}